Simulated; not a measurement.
{"material": "Pm-3m BaZrO₃(100) on Pm-3m RuAl(100)", "what": "A dielectric film's permittivity, and the inverse capacitance of its ideal interface, calculated in r²SCAN+rVV10", "check_against_measurements": "The interface capacitance from this method failed its check against measurements, so it is only an ideal, abrupt interface's and shouldn't be taken for a real device's. On six measured capacitors it did worse than guessing, being about 60 m²/F too low for two of amorphous Al₂O₃, for which sapphire stood in, and from 7 too low to 9 too high for the others. The permittivities were far better than guessing, but also missed the bars that were set beforehand: the static one through a few crystals with soft modes, and the electronic one narrowly.", "cell": {"method": "Both lattices are from r²SCAN+rVV10 in VASP, and the electrode is strained to fit the film. This is the pair's smallest fit, whose faces needn't be those that would grow. The learned potential PET-MAD, with D3's dispersion, relaxed 32 placings and chose the endings and how the two lie. r²SCAN+rVV10 in our DFT code then relaxed the stack to 0.01 eV/Å, within any symmetry that it nearly had, and with the electrode's last 3 Å held where that potential left it. The DFT runs have no spin. It wasn't searched for unstable modes, and nothing tests whether the two would react.", "film": {"bulk_lattice_lengths_A": [4.195, 4.195, 4.195], "atoms": 30, "thickness_between_outer_atoms_A": 23.0, "plane_at_the_interface_before_relaxing": "1 Zr and 2 O"}, "electrode": {"bulk_lattice_lengths_A": [2.979, 2.979, 2.979], "atoms": 16, "thickness_between_outer_atoms_A": 10.2, "plane_at_the_interface_before_relaxing": "2 Ru", "strain_in_the_plane": "−0.4% and −0.4%"}, "shortest_distance_across": "2.12 Å, from the electrode's Ru to the film's O"}, "definitions": "The permittivity is along the film's normal. For a film of thickness t, 1/C per area is t/(ε ε₀) plus this one interface's inverse capacitance, and a capacitor's other interface adds its own. t counts from where the film would begin if all its atoms had the density of its middle, and each Å by which that plane is moved into the film adds 11.29/ε m²/F. A negative value only means that the film acts thinner than t. The added oxide thickness is the same quantity in Å of SiO₂. The electrode's imperfect screening is included. A small part of that, the Fermi level's rise within its bands, was worked out from its levels outside the program. Here t counts from 0.75 Å above the electrode's highest atom. Our DFT code's own output counts t from the input's dielectric_boundary, midway between the two sides, and lacks that small part, so it prints another value.", "with_relaxed_ions": {"method": "r²SCAN+rVV10, on 6×6 k-points with 0.15 eV of Gaussian smearing. A charged sheet over the film draws in 3×10¹² electrons per cm², and the values come from a straight line through the potential's change in the film. The ions relax in its field, at 0 K, with the film free along its normal and in shear but clamped in its plane. Constant forces cancel those that the first relaxation left.", "program": "Our DFT code (PAW, 500 eV)", "known_error": "The permittivity was a median of 4% from measurements at room temperature, on 39 crystals, but four of the five measured above 30 came out 18 to 110% too high. The inverse capacitance failed its check, and in trials on about 40 stacks a thicker film, a tighter relaxation or an electrode's finer k-mesh moved it by up to 0.8 m²/F, but for one that then fell into another structure. Along one direction, this crystal's permittivity was 37% too high in a stack and 42% in the bulk.", "warnings": ["Some of these results are doubtful; see the notes after them."], "errors_from_the_lines_bend_and_any_leak_alone": {"permittivity": 0.9, "inverse_capacitance_m2_per_F": 0.06}, "static_permittivity": 49.0, "inverse_interface_capacitance_m2_per_F": 0.8, "added_oxide_thickness_A": 0.3, "notes_on_the_results": {"warnings": ["The gate stack's results may be inaccurate because the permittivity varies by 1.9% near the middle of the film. Use a thicker film of one material.", "So high a permittivity rests on a soft mode, and is very sensitive to the lattice and the temperature."]}}, "with_frozen_ions": {"method": "r²SCAN+rVV10, on 6×6 k-points with 0.15 eV of Gaussian smearing. A charged sheet over the film draws in 3×10¹² electrons per cm², and the values come from a straight line through the potential's change in the film. The ions are frozen.", "program": "Our DFT code (PAW, 500 eV)", "known_error": "The permittivity was 5% too high on average, against 36 measured crystals. This inverse capacitance wasn't compared with measurements. A k-mesh twice as fine moved it by up to 0.3 m²/F on ten electrodes. VASP repeated it within 0.5 on five of the six stacks that had a value in both codes.", "errors_from_the_lines_bend_and_any_leak_alone": {"permittivity": 0.01, "inverse_capacitance_m2_per_F": 0.08}, "electronic_permittivity": 4.51, "inverse_interface_capacitance_m2_per_F": -2.0, "added_oxide_thickness_A": -0.7}, "bulk_crystal": {"method": "The dielectric response of the film's bulk crystal in r²SCAN+rVV10, along the film's normal, at 0 K and in a fixed cell", "program": "our DFT code", "known_error": "Against measurements, the electronic value was 5% too high on average (41 crystals). The static one was a median of 5% off (43), but up to 60% too high where a mode is soft, and over three times too high in rutile.", "pressure_at_this_lattice_GPa": -0.2, "static_permittivity": 50.1, "electronic_permittivity": 4.51}, "structure": {"about": "As relaxed above. The first 30 atoms are the film's.", "cell_in_the_plane_A": [[4.195, 0.0], [0.0, 4.195]], "symbols": "Ba O Zr O O Ba O Zr O O Ba O Zr O O Ba O Zr O O Ba O Zr O O Ba O Zr O O Al Ru Al Ru Al Ru Al Ru Al Ru Al Ru Al Ru Al Ru", "positions_A": "0.00 0.00 41.16; 2.10 2.10 41.30; 2.10 2.10 39.26; 4.19 2.10 39.23; 2.10 4.20 39.23; 0.00 4.20 37.09; 2.10 2.10 37.12; 2.10 2.10 35.03; 0.00 2.10 35.02; 2.10 0.00 35.02; 0.00 0.00 32.92; 2.10 2.10 32.93; 2.10 2.10 30.83; 0.00 2.10 30.83; 2.10 0.00 30.83; 0.00 0.00 28.73; 2.10 2.10 28.73; 2.10 2.10 26.64; 0.00 2.10 26.64; 2.10 0.00 26.64; 0.00 0.00 24.54; 2.10 2.10 24.54; 2.10 2.10 22.45; 0.00 2.10 22.45; 2.10 0.00 22.45; 4.19 4.20 20.35; 2.10 2.10 20.35; 2.10 2.10 18.27; 0.00 2.10 18.37; 2.10 0.00 18.37; 2.10 2.10 6.00; 2.10 0.00 7.28; 2.10 2.10 8.83; 2.10 0.00 10.32; 2.10 2.10 11.81; 2.10 0.00 13.31; 2.10 2.10 14.78; 2.10 0.00 16.25; 4.19 0.00 6.00; 4.19 2.10 7.28; 4.19 0.00 8.83; 4.19 2.10 10.32; 4.19 0.00 11.81; 4.19 2.10 13.31; 4.19 0.00 14.79; 4.19 2.10 16.25"}, "run_times": ["structure search with the learned potential PET-MAD and D3 (46 atoms): 119 s on 16 vCPUs (AMD EPYC).", "r²SCAN+rVV10 relaxation of the stack in our DFT code (46 atoms): 36 s on 16 vCPUs (AMD EPYC).", "r²SCAN+rVV10 gating of the stack with frozen ions in our DFT code (46 atoms): 87 s on 16 vCPUs (AMD EPYC).", "r²SCAN+rVV10 gating of the stack with relaxed ions in our DFT code (46 atoms): 253 s on 16 vCPUs (AMD EPYC).", "r²SCAN+rVV10 dielectric response of the bulk crystal in our DFT code (5 atoms): 16 s on 16 vCPUs (AMD EPYC)."]}